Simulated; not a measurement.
{"formula": "BaSm2ZnO5", "space_group": "Pnma", "property": "the electronic and static permittivities, Born charges and optical vibrations at Γ", "method": {"name": "the dielectric response, starting from the crystal as relaxed in PBE", "program": "our DFT code", "run_in": "PBE", "as_run": ["Our DFT code calculated the response to a field and the vibrations at Γ by perturbation theory in PBE, for the relaxed crystal."], "by_quantity": ["birefringence: PBE, of the electrons alone, at long wavelengths; in size", "refractive index: PBE, of the electrons alone, at long wavelengths"], "in_general": "Perturbation theory gives the electronic permittivity and, except in most magnets, the Born charges. Where it can't take the ground state's functional, another stands in. Harmonic vibrations give the ions' part. Against measurements, r²SCAN's electronic permittivity was typically 5% off (HSE06's 2%), at worst 31% high or 66% low, and the top frequency 3%. Across 120 crystals, r²SCAN's static permittivity was typically 4% off below 20, and 21% above. Our DFT code gives the electrons' response and force constants. A repeat uses VASP. Our own scripts take slopes where runs give only forces or Berry phases, impose symmetry and sum rules, find the modes, and apply Gonze and Lee's formulas.", "caveats": ["Our PAW files hold the 4f electrons of Sm in the core, as those of a trivalent ion, so its 4f moments and levels are left out unless a method treats that shell by name."]}, "notes": ["Our DFT code calculated the response to a field and the vibrations at Γ by perturbation theory in PBE, for the relaxed crystal."], "structure": {"cell": {"a": 12.648, "b": 5.847, "c": 7.278}, "sites": [["Ba", "4c", 0.0992, 0.25, 0.0772], ["Sm", "4c", 0.2078, 0.25, 0.6169], ["Sm", "4c", 0.4252, 0.25, 0.8984], ["Zn", "4c", 0.3504, 0.25, 0.3081], ["O", "4c", 0.4023, 0.25, 0.567], ["O", "8d", 0.0658, 0.5054, 0.6664], ["O", "8d", 0.2241, 0.0041, 0.3519]], "relaxed_in": "PBE", "starting_structure": "a measured one from the Crystallography Open Database"}, "values": {"electronic_permittivity": 4.65, "static_permittivity": 27.4, "refractive_index": 2.157, "birefringence": 0.034, "lowest_optical_vibration_at_Γ_in_cm⁻¹": 36, "highest_vibration_at_Γ_without_the_longitudinal_shift_in_cm⁻¹": 557, "highest_vibration_at_Γ_with_the_longitudinal_shift_in_cm⁻¹": 560}, "notes_on_the_results": {"notes": ["Electronic permittivity ε∞, with the ions held: 4.72 along a, 4.66 along b and 4.57 along c, with a mean of 4.65. Well below the gap and above the vibrations, the mean gives a refractive index of 2.157, and the birefringence is 0.034.", "Born charges in e, as means over directions, with their range over an element's sites: Ba +2.81, Sm +3.81 to +3.93, Zn +2.12, O −2.57 to −2.49.", "Static permittivity, with the ions free and the cell held: 24.8 along a, 34.3 along b and 23.2 along c, with a mean of 27.4. Of the 22.8 that the ions add to the mean, 3.79 comes from the vibration at 58 cm⁻¹ (kinetic energy 71% O and 23% Ba), 2.48 from that at 185 cm⁻¹ (88% O) and 2.44 from that at 274 cm⁻¹ (80% O and 11% Zn). The polar vibrations' mean frequency, weighted by what each adds and taken over inverse squares, is 96 cm⁻¹.", "Optical vibrations at Γ, without the longitudinal shift, run from 36 to 557 cm⁻¹, and number 105. The lowest one's kinetic energy is 44% Sm, 30% O and 20% Ba, and the highest one's 99% O. With the field that a long polar wave brings, the highest frequency in any direction is 560 cm⁻¹."]}, "run_times": {"this_calculation": ["Our DFT code, PBE DFPT Γ-point phonons, permittivity and Born charges with their ground state (36 atoms, 16 k-points, 72-point k-mesh for the field's response in a reduced basis): 39 min on 16 vCPUs (Intel Xeon)."]}}